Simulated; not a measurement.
{"formula": "CuBr", "space_group": "F-43m", "property": "relaxed structure and ground state", "method": {"name": "BEEF-vdW", "program": "VASP 6.6.1", "in_general": "The crystal is relaxed with density functional theory in VASP, a plane-wave PAW code, using BEEF-vdW, a nonlocal van der Waals functional that was trained on molecules, solids and surfaces, with spin. DFT starts from a learned potential's guess (PET-MAD or PET-OMat) where that lies near the starting structure, and from the starting structure too where the guess goes far. A few collinear magnetic orders are tried wherever a moment survives, and the relaxation keeps the starting symmetry unless such an order lowers it. All this is at 0 K, for perfectly ordered crystals, without zero-point energy, spin–orbit coupling or a Hubbard U. VASP gives the energies, forces and stresses, and our own optimiser moves the atoms and the cell, with the stress corrected for the finite cutoff."}, "structure": {"cell": {"a": 5.81}, "sites": [["Cu", "4a", 0, 0, 0], ["Br", "4c", 0.25, 0.25, 0.25]], "relaxed_in": "BEEF-vdW", "starting_structure": "a measured one from the Crystallography Open Database", "before_relaxation": {"space_group": "F-43m", "cell": {"a": 5.695}, "sites": [["Cu", "4a", 0, 0, 0], ["Br", "4c", 0.25, 0.25, 0.25]]}}, "values": {"volume_Å3_per_atom": 24.51, "density_g_per_cm3": 4.86, "formation_energy_eV_per_atom": -0.274, "band_gap_eV": 0.53, "least_direct_gap_eV": 0.53, "magnetic_order": "none"}, "measured": ["Measured at an unlisted temperature: a = 5.695 Å (Hull and Keen, Physical Review B, 1994; COD 9013929). The relaxed volume is 6.2% larger."], "notes_on_the_results": {"notes": ["Relaxed CuBr: space group F-43m, 2 atoms in the primitive cell, 24.51 Å³ per atom, 4.86 g/cm³", "Neighbours: Cu has 4 Br at 2.52 Å [CuBr₄ tetrahedron]. Br has 4 Cu at 2.52 Å.", "Formation energy: −0.274 eV per atom, from fcc Cu (space group Fm-3m) and solid Br₂ (space group Cmce).", "Magnetism: no moments. No lower state came from starting with parallel or opposed spins.", "Band gap (BEEF-vdW): 0.53 eV, direct, at Γ."]}, "run_times": {"this_calculation": ["VASP, BEEF-vdW single point, 5 runs: from 6 s (2 atoms, 6×6×6 k-mesh, light settings) to 22 s (4 atoms, 108 k-points, spin-polarised, light settings) on 16 vCPUs, summing to 61 s.", "The learned potential PET-OMat, finite-difference Hessian to precondition DFT's relaxation (2 atoms): 9 s on 4 vCPUs (AMD EPYC).", "VASP, BEEF-vdW relaxation (2 atoms, 6×6×6 k-mesh, 3 steps): 27 s on 16 vCPUs (AMD EPYC).", "VASP, BEEF-vdW single point with band energies (2 atoms, 432 k-points, bands at 98 k-points): 26 s on 16 vCPUs (AMD EPYC).", "Together these used 31 vCPU-minutes."]}}